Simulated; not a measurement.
{"series": "dissociative adsorption, as the reaction changes (crystal: Ge; face: (001)-2×1; cover of the other sites: H; at the two atoms of one dimer (bare Ge and bare Si))", "what_changes": "the reaction", "about": "These values are gathered from the members' own records, and the series may have further members that aren't given here. A pair of members is compared in the methods that have both. The methods disagree on it if two put it in opposite orders, each by more than any stated margin, and it's otherwise too close to tell if one is within that margin. Signs are counted likewise. A percentage is null where the mean size is within the margin. Agreement between methods doesn't show that they're right.", "quantities": [{"quantity": "the barrier from the lowest earlier minimum on the surface to the saddle, in eV", "methods_and_checks": ["Plane-wave PAW DFT on slabs in the DFT code, with no zero-point terms. A learned potential proposed the structures, r²SCAN+rVV10 converged them, and any other method is a single point on those. This sort of step missed our check against measurements. Against 3 measured activation energies of hydrides' and HCl's sticking on Si(001) and Ge(001), with zero-point terms added and the lowest of our mechanisms for each, r²SCAN+rVV10 was off by 0.33 eV on average (98% of their mean size), and too low in each. On the same structures the error was 0.26 eV (77%) in HSE06-D3(BJ), 0.21 eV (62%) in rev-vdW-DF2, 0.19 eV (57%) in RPBE. An apparent activation energy of sticking is only a rough measure of the saddle's energy from the gas. RPBE has no dispersion term, so can put a state that dispersion binds, as it does a large adsorbed molecule, far too high. The methods' agreement is therefore also counted without it. A value “on a cluster” is a hybrid's on the slab, corrected to the named method on a cluster that is cut from it, and so isn't independent of that hybrid's."], "members": [{"member": "B₂H₆(g) → BH₃* + BH₃(g)", "note": "Only a part of the step has a saddle."}, {"member": "Ge₂H₆(g) → GeH₃* + GeH₃*", "note": "Its own record lists a doubt. Its reaction energy is for the product in which GeH₃ goes to the Si atom and GeH₃ to the Ge atom, and its other values are for a path on which GeH₃ goes to the Ge atom and GeH₃ to the Si atom.", "r²SCAN+rVV10": 0.8, "HSE06-D3(BJ)": 0.86, "rev-vdW-DF2": 0.8, "RPBE": 0.65, "ωB97M-V on a cluster": 1.02}, {"member": "SiHCl₃(g) → SiHCl₂* + Cl*", "r²SCAN+rVV10": 0.28, "HSE06-D3(BJ)": 0.34, "rev-vdW-DF2": 0.34, "RPBE": 0.17, "ωB97M-V on a cluster": 0.39}, {"member": "SiH₂Cl₂(g) → SiH₂Cl* + Cl*", "note": "Its own record lists a doubt.", "r²SCAN+rVV10": 0.1, "HSE06-D3(BJ)": 0.1, "rev-vdW-DF2": 0.19, "RPBE": 0.22, "ωB97M-V on a cluster": 0.19}, {"member": "Si₂H₆(g) → SiH₃* + SiH₃*", "r²SCAN+rVV10": 0.66, "HSE06-D3(BJ)": 0.74, "rev-vdW-DF2": 0.75, "RPBE": 0.55, "ωB97M-V on a cluster": 0.99}], "agreement": {"margin": 0.03, "all methods but RPBE and ωB97M-V on a cluster": {"on_each_member's_sign": {"agree": 4, "disagree": 0}, "on_each_pair's_order": {"agree": 6, "disagree": 0}}, "all methods": {"on_each_member's_sign": {"agree": 4, "disagree": 0}, "on_each_pair's_order": {"agree": 4, "disagree": 1, "too_close_to_tell": 1}}, "HSE06-D3(BJ) against r²SCAN+rVV10": {"on_each_member's_sign": {"agree": 4, "disagree": 0}, "on_each_pair's_order": {"agree": 6, "disagree": 0}, "mean_difference": 0.05, "mean_absolute_difference_as_percent_of_the_mean_size": 10.9, "mean_absolute_difference_in_changes_between_members_as_percent_of_their_mean_size": 9.7}, "rev-vdW-DF2 against r²SCAN+rVV10": {"on_each_member's_sign": {"agree": 4, "disagree": 0}, "on_each_pair's_order": {"agree": 6, "disagree": 0}, "mean_difference": 0.06, "mean_absolute_difference_as_percent_of_the_mean_size": 13.0, "mean_absolute_difference_in_changes_between_members_as_percent_of_their_mean_size": 12.1}, "RPBE against r²SCAN+rVV10": {"on_each_member's_sign": {"agree": 4, "disagree": 0}, "on_each_pair's_order": {"agree": 5, "disagree": 1}, "mean_difference": -0.0625, "mean_absolute_difference_as_percent_of_the_mean_size": 26.6, "mean_absolute_difference_in_changes_between_members_as_percent_of_their_mean_size": 32.7}, "ωB97M-V on a cluster against r²SCAN+rVV10": {"on_each_member's_sign": {"agree": 4, "disagree": 0}, "on_each_pair's_order": {"agree": 5, "disagree": 0, "too_close_to_tell": 1}, "mean_difference": 0.187, "mean_absolute_difference_as_percent_of_the_mean_size": 40.8, "mean_absolute_difference_in_changes_between_members_as_percent_of_their_mean_size": 33.5}}}, {"quantity": "the largest rise on the whole way from the reactants to the products, any desorption included, in eV", "methods_and_checks": ["Plane-wave PAW DFT on slabs in the DFT code, with no zero-point terms. A learned potential proposed the structures, r²SCAN+rVV10 converged them, and any other method is a single point on those. This sort of step missed our check against measurements. Against 3 measured activation energies of hydrides' and HCl's sticking on Si(001) and Ge(001), with zero-point terms added and the lowest of our mechanisms for each, r²SCAN+rVV10 was off by 0.33 eV on average (98% of their mean size), and too low in each. On the same structures the error was 0.26 eV (77%) in HSE06-D3(BJ), 0.21 eV (62%) in rev-vdW-DF2, 0.19 eV (57%) in RPBE. An apparent activation energy of sticking is only a rough measure of the saddle's energy from the gas. RPBE has no dispersion term, so can put a state that dispersion binds, as it does a large adsorbed molecule, far too high. The methods' agreement is therefore also counted without it. A value “on a cluster” is a hybrid's on the slab, corrected to the named method on a cluster that is cut from it, and so isn't independent of that hybrid's."], "members": [{"member": "B₂H₆(g) → BH₃* + BH₃(g)", "r²SCAN+rVV10": 0.61, "HSE06-D3(BJ)": 0.65, "rev-vdW-DF2": 0.71, "RPBE": 0.63, "ωB97M-V on a cluster": 0.49}, {"member": "Ge₂H₆(g) → GeH₃* + GeH₃*", "note": "Its own record lists a doubt. Its reaction energy is for the product in which GeH₃ goes to the Si atom and GeH₃ to the Ge atom, and its other values are for a path on which GeH₃ goes to the Ge atom and GeH₃ to the Si atom.", "r²SCAN+rVV10": 0.8, "HSE06-D3(BJ)": 0.86, "rev-vdW-DF2": 0.8, "RPBE": 0.84, "ωB97M-V on a cluster": 1.02}, {"member": "SiHCl₃(g) → SiHCl₂* + Cl*", "r²SCAN+rVV10": 0.28, "HSE06-D3(BJ)": 0.34, "rev-vdW-DF2": 0.34, "RPBE": 0.55, "ωB97M-V on a cluster": 0.39}, {"member": "SiH₂Cl₂(g) → SiH₂Cl* + Cl*", "note": "Its own record lists a doubt.", "r²SCAN+rVV10": 0.1, "HSE06-D3(BJ)": 0.1, "rev-vdW-DF2": 0.19, "RPBE": 0.34, "ωB97M-V on a cluster": 0.19}, {"member": "Si₂H₆(g) → SiH₃* + SiH₃*", "r²SCAN+rVV10": 0.66, "HSE06-D3(BJ)": 0.74, "rev-vdW-DF2": 0.75, "RPBE": 0.8, "ωB97M-V on a cluster": 0.99}], "agreement": {"margin": 0.03, "all methods but RPBE and ωB97M-V on a cluster": {"on_each_member's_sign": {"agree": 5, "disagree": 0}, "on_each_pair's_order": {"agree": 10, "disagree": 0}}, "all methods": {"on_each_member's_sign": {"agree": 5, "disagree": 0}, "on_each_pair's_order": {"agree": 9, "disagree": 0, "too_close_to_tell": 1}}, "HSE06-D3(BJ) against r²SCAN+rVV10": {"on_each_member's_sign": {"agree": 5, "disagree": 0}, "on_each_pair's_order": {"agree": 10, "disagree": 0}, "mean_difference": 0.048, "mean_absolute_difference_as_percent_of_the_mean_size": 9.8, "mean_absolute_difference_in_changes_between_members_as_percent_of_their_mean_size": 10.1}, "rev-vdW-DF2 against r²SCAN+rVV10": {"on_each_member's_sign": {"agree": 5, "disagree": 0}, "on_each_pair's_order": {"agree": 10, "disagree": 0}, "mean_difference": 0.068, "mean_absolute_difference_as_percent_of_the_mean_size": 13.9, "mean_absolute_difference_in_changes_between_members_as_percent_of_their_mean_size": 12.9}, "RPBE against r²SCAN+rVV10": {"on_each_member's_sign": {"agree": 5, "disagree": 0}, "on_each_pair's_order": {"agree": 10, "disagree": 0}, "mean_difference": 0.142, "mean_absolute_difference_as_percent_of_the_mean_size": 29.0, "mean_absolute_difference_in_changes_between_members_as_percent_of_their_mean_size": 39.3}, "ωB97M-V on a cluster against r²SCAN+rVV10": {"on_each_member's_sign": {"agree": 5, "disagree": 0}, "on_each_pair's_order": {"agree": 9, "disagree": 0, "too_close_to_tell": 1}, "mean_difference": 0.126, "mean_absolute_difference_as_percent_of_the_mean_size": 35.5, "mean_absolute_difference_in_changes_between_members_as_percent_of_their_mean_size": 57.9}}}, {"quantity": "the saddle's energy from the gas, in eV", "methods_and_checks": ["Plane-wave PAW DFT on slabs in the DFT code, with no zero-point terms. A learned potential proposed the structures, r²SCAN+rVV10 converged them, and any other method is a single point on those. This sort of step missed our check against measurements. Against 3 measured activation energies of hydrides' and HCl's sticking on Si(001) and Ge(001), with zero-point terms added and the lowest of our mechanisms for each, r²SCAN+rVV10 was off by 0.33 eV on average (98% of their mean size), and too low in each. On the same structures the error was 0.26 eV (77%) in HSE06-D3(BJ), 0.21 eV (62%) in rev-vdW-DF2, 0.19 eV (57%) in RPBE. An apparent activation energy of sticking is only a rough measure of the saddle's energy from the gas. RPBE has no dispersion term, so can put a state that dispersion binds, as it does a large adsorbed molecule, far too high. The methods' agreement is therefore also counted without it. A value “on a cluster” is a hybrid's on the slab, corrected to the named method on a cluster that is cut from it, and so isn't independent of that hybrid's."], "members": [{"member": "B₂H₆(g) → BH₃* + BH₃(g)", "note": "Only a part of the step has a saddle."}, {"member": "Ge₂H₆(g) → GeH₃* + GeH₃*", "note": "Its own record lists a doubt. Its reaction energy is for the product in which GeH₃ goes to the Si atom and GeH₃ to the Ge atom, and its other values are for a path on which GeH₃ goes to the Ge atom and GeH₃ to the Si atom.", "r²SCAN+rVV10": 0.2, "HSE06-D3(BJ)": 0.07, "rev-vdW-DF2": 0.26, "RPBE": 0.84, "ωB97M-V on a cluster": 0.3}, {"member": "SiHCl₃(g) → SiHCl₂* + Cl*", "r²SCAN+rVV10": -0.14, "HSE06-D3(BJ)": -0.3, "rev-vdW-DF2": -0.05, "RPBE": 0.55, "ωB97M-V on a cluster": -0.21}, {"member": "SiH₂Cl₂(g) → SiH₂Cl* + Cl*", "note": "Its own record lists a doubt.", "r²SCAN+rVV10": -0.28, "HSE06-D3(BJ)": -0.4, "rev-vdW-DF2": -0.16, "RPBE": 0.34, "ωB97M-V on a cluster": -0.31}, {"member": "Si₂H₆(g) → SiH₃* + SiH₃*", "r²SCAN+rVV10": 0.13, "HSE06-D3(BJ)": 0.03, "rev-vdW-DF2": 0.27, "RPBE": 0.8, "ωB97M-V on a cluster": 0.33}], "agreement": {"margin": 0.03, "all methods but RPBE and ωB97M-V on a cluster": {"on_each_member's_sign": {"agree": 3, "disagree": 0, "too_close_to_tell": 1}, "on_each_pair's_order": {"agree": 5, "disagree": 0, "too_close_to_tell": 1}}, "all methods": {"on_each_member's_sign": {"agree": 1, "disagree": 2, "too_close_to_tell": 1}, "on_each_pair's_order": {"agree": 5, "disagree": 0, "too_close_to_tell": 1}}, "HSE06-D3(BJ) against r²SCAN+rVV10": {"on_each_member's_sign": {"agree": 3, "disagree": 0, "too_close_to_tell": 1}, "on_each_pair's_order": {"agree": 6, "disagree": 0}, "mean_difference": -0.128, "mean_absolute_difference_as_percent_of_the_mean_size": 68.0, "mean_absolute_difference_in_changes_between_members_as_percent_of_their_mean_size": 11.1}, "rev-vdW-DF2 against r²SCAN+rVV10": {"on_each_member's_sign": {"agree": 4, "disagree": 0}, "on_each_pair's_order": {"agree": 5, "disagree": 0, "too_close_to_tell": 1}, "mean_difference": 0.103, "mean_absolute_difference_as_percent_of_the_mean_size": 54.7, "mean_absolute_difference_in_changes_between_members_as_percent_of_their_mean_size": 15.8}, "RPBE against r²SCAN+rVV10": {"on_each_member's_sign": {"agree": 2, "disagree": 2}, "on_each_pair's_order": {"agree": 6, "disagree": 0}, "mean_difference": 0.655, "mean_absolute_difference_as_percent_of_the_mean_size": 349.3, "mean_absolute_difference_in_changes_between_members_as_percent_of_their_mean_size": 14.0}, "ωB97M-V on a cluster against r²SCAN+rVV10": {"on_each_member's_sign": {"agree": 4, "disagree": 0}, "on_each_pair's_order": {"agree": 5, "disagree": 0, "too_close_to_tell": 1}, "mean_difference": 0.05, "mean_absolute_difference_as_percent_of_the_mean_size": 53.3, "mean_absolute_difference_in_changes_between_members_as_percent_of_their_mean_size": 55.0}}}, {"quantity": "the adsorption energy, in eV", "methods_and_checks": ["Plane-wave PAW DFT on slabs in the DFT code, with no zero-point terms. A learned potential proposed the structures, r²SCAN+rVV10 converged them, and any other method is a single point on those. This sort of step missed our check against measurements. Against 3 measured activation energies of hydrides' and HCl's sticking on Si(001) and Ge(001), with zero-point terms added and the lowest of our mechanisms for each, r²SCAN+rVV10 was off by 0.33 eV on average (98% of their mean size), and too low in each. On the same structures the error was 0.26 eV (77%) in HSE06-D3(BJ), 0.21 eV (62%) in rev-vdW-DF2, 0.19 eV (57%) in RPBE. An apparent activation energy of sticking is only a rough measure of the saddle's energy from the gas. RPBE has no dispersion term, so can put a state that dispersion binds, as it does a large adsorbed molecule, far too high. The methods' agreement is therefore also counted without it. A value “on a cluster” is a hybrid's on the slab, corrected to the named method on a cluster that is cut from it, and so isn't independent of that hybrid's."], "members": [{"member": "B₂H₆(g) → BH₃* + BH₃(g)", "r²SCAN+rVV10": -0.3, "HSE06-D3(BJ)": -0.36, "rev-vdW-DF2": -0.26, "RPBE": 0.11, "ωB97M-V on a cluster": -0.33}, {"member": "Ge₂H₆(g) → GeH₃* + GeH₃*", "note": "Its own record lists a doubt. Its reaction energy is for the product in which GeH₃ goes to the Si atom and GeH₃ to the Ge atom, and its other values are for a path on which GeH₃ goes to the Ge atom and GeH₃ to the Si atom.", "r²SCAN+rVV10": -0.61, "HSE06-D3(BJ)": -0.79, "rev-vdW-DF2": -0.55, "RPBE": 0.19, "ωB97M-V on a cluster": -0.72}, {"member": "SiHCl₃(g) → SiHCl₂* + Cl*", "r²SCAN+rVV10": -0.43, "HSE06-D3(BJ)": -0.63, "rev-vdW-DF2": -0.4, "RPBE": 0.38, "ωB97M-V on a cluster": -0.6}, {"member": "SiH₂Cl₂(g) → SiH₂Cl* + Cl*", "note": "Its own record lists a doubt.", "r²SCAN+rVV10": -0.38, "HSE06-D3(BJ)": -0.5, "rev-vdW-DF2": -0.35, "RPBE": 0.11, "ωB97M-V on a cluster": -0.51}, {"member": "Si₂H₆(g) → SiH₃* + SiH₃*", "r²SCAN+rVV10": -0.53, "HSE06-D3(BJ)": -0.7, "rev-vdW-DF2": -0.48, "RPBE": 0.25, "ωB97M-V on a cluster": -0.65}], "agreement": {"margin": 0.03, "all methods but RPBE and ωB97M-V on a cluster": {"on_each_member's_sign": {"agree": 5, "disagree": 0}, "on_each_pair's_order": {"agree": 10, "disagree": 0}}, "all methods": {"on_each_member's_sign": {"agree": 0, "disagree": 5}, "on_each_pair's_order": {"agree": 3, "disagree": 6, "too_close_to_tell": 1}}, "HSE06-D3(BJ) against r²SCAN+rVV10": {"on_each_member's_sign": {"agree": 5, "disagree": 0}, "on_each_pair's_order": {"agree": 10, "disagree": 0}, "mean_difference": -0.146, "mean_absolute_difference_as_percent_of_the_mean_size": 32.4, "mean_absolute_difference_in_changes_between_members_as_percent_of_their_mean_size": 44.2}, "rev-vdW-DF2 against r²SCAN+rVV10": {"on_each_member's_sign": {"agree": 5, "disagree": 0}, "on_each_pair's_order": {"agree": 10, "disagree": 0}, "mean_difference": 0.042, "mean_absolute_difference_as_percent_of_the_mean_size": 9.3, "mean_absolute_difference_in_changes_between_members_as_percent_of_their_mean_size": 10.4}, "RPBE against r²SCAN+rVV10": {"on_each_member's_sign": {"agree": 0, "disagree": 5}, "on_each_pair's_order": {"agree": 3, "disagree": 6, "too_close_to_tell": 1}, "mean_difference": 0.658, "mean_absolute_difference_as_percent_of_the_mean_size": 146.2, "mean_absolute_difference_in_changes_between_members_as_percent_of_their_mean_size": 144.2}, "ωB97M-V on a cluster against r²SCAN+rVV10": {"on_each_member's_sign": {"agree": 5, "disagree": 0}, "on_each_pair's_order": {"agree": 10, "disagree": 0}, "mean_difference": -0.112, "mean_absolute_difference_as_percent_of_the_mean_size": 24.9, "mean_absolute_difference_in_changes_between_members_as_percent_of_their_mean_size": 39.0}}}, {"quantity": "the reaction energy, in eV", "methods_and_checks": ["Plane-wave PAW DFT on slabs in the DFT code, with no zero-point terms. A learned potential proposed the structures, r²SCAN+rVV10 converged them, and any other method is a single point on those. This sort of step missed our check against measurements. Against 3 measured activation energies of hydrides' and HCl's sticking on Si(001) and Ge(001), with zero-point terms added and the lowest of our mechanisms for each, r²SCAN+rVV10 was off by 0.33 eV on average (98% of their mean size), and too low in each. On the same structures the error was 0.26 eV (77%) in HSE06-D3(BJ), 0.21 eV (62%) in rev-vdW-DF2, 0.19 eV (57%) in RPBE. An apparent activation energy of sticking is only a rough measure of the saddle's energy from the gas. RPBE has no dispersion term, so can put a state that dispersion binds, as it does a large adsorbed molecule, far too high. The methods' agreement is therefore also counted without it. A value “on a cluster” is a hybrid's on the slab, corrected to the named method on a cluster that is cut from it, and so isn't independent of that hybrid's."], "members": [{"member": "B₂H₆(g) → BH₃* + BH₃(g)", "r²SCAN+rVV10": 0.23, "HSE06-D3(BJ)": 0.28, "rev-vdW-DF2": 0.45, "RPBE": 0.63, "ωB97M-V on a cluster": 0.16}, {"member": "Ge₂H₆(g) → GeH₃* + GeH₃*", "note": "Its own record lists a doubt. Its reaction energy is for the product in which GeH₃ goes to the Si atom and GeH₃ to the Ge atom, and its other values are for a path on which GeH₃ goes to the Ge atom and GeH₃ to the Si atom.", "r²SCAN+rVV10": -2.35, "HSE06-D3(BJ)": -2.56, "rev-vdW-DF2": -2.01, "RPBE": -1.45}, {"member": "SiHCl₃(g) → SiHCl₂* + Cl*", "r²SCAN+rVV10": -2.2, "HSE06-D3(BJ)": -2.42, "rev-vdW-DF2": -1.88, "RPBE": -1.11}, {"member": "SiH₂Cl₂(g) → SiH₂Cl* + Cl*", "note": "Its own record lists a doubt.", "r²SCAN+rVV10": -2.13, "HSE06-D3(BJ)": -2.31, "rev-vdW-DF2": -1.81, "RPBE": -1.2}, {"member": "Si₂H₆(g) → SiH₃* + SiH₃*", "r²SCAN+rVV10": -2.35, "HSE06-D3(BJ)": -2.55, "rev-vdW-DF2": -2.02, "RPBE": -1.46, "ωB97M-V on a cluster": -2.5}], "agreement": {"margin": 0.03, "all methods but RPBE and ωB97M-V on a cluster": {"on_each_member's_sign": {"agree": 5, "disagree": 0}, "on_each_pair's_order": {"agree": 9, "disagree": 0, "too_close_to_tell": 1}}, "all methods": {"on_each_member's_sign": {"agree": 5, "disagree": 0}, "on_each_pair's_order": {"agree": 8, "disagree": 1, "too_close_to_tell": 1}}, "HSE06-D3(BJ) against r²SCAN+rVV10": {"on_each_member's_sign": {"agree": 5, "disagree": 0}, "on_each_pair's_order": {"agree": 9, "disagree": 0, "too_close_to_tell": 1}, "mean_difference": -0.152, "mean_absolute_difference_as_percent_of_the_mean_size": 9.3, "mean_absolute_difference_in_changes_between_members_as_percent_of_their_mean_size": 10.6}, "rev-vdW-DF2 against r²SCAN+rVV10": {"on_each_member's_sign": {"agree": 5, "disagree": 0}, "on_each_pair's_order": {"agree": 9, "disagree": 0, "too_close_to_tell": 1}, "mean_difference": 0.306, "mean_absolute_difference_as_percent_of_the_mean_size": 16.5, "mean_absolute_difference_in_changes_between_members_as_percent_of_their_mean_size": 4.6}, "RPBE against r²SCAN+rVV10": {"on_each_member's_sign": {"agree": 5, "disagree": 0}, "on_each_pair's_order": {"agree": 8, "disagree": 1, "too_close_to_tell": 1}, "mean_difference": 0.842, "mean_absolute_difference_as_percent_of_the_mean_size": 45.5, "mean_absolute_difference_in_changes_between_members_as_percent_of_their_mean_size": 26.4}, "ωB97M-V on a cluster against r²SCAN+rVV10": {"on_each_member's_sign": {"agree": 2, "disagree": 0}, "on_each_pair's_order": {"agree": 1, "disagree": 0}, "mean_difference": -0.11, "mean_absolute_difference_as_percent_of_the_mean_size": 8.5, "mean_absolute_difference_in_changes_between_members_as_percent_of_their_mean_size": 3.1}}}]}